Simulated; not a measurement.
{"formula": "C17H12Br2S5", "space_group": "P-1", "property": "relaxed structure and formation energy", "method": {"name": "r²SCAN+rVV10", "program": "dft", "known_error": "On molecular and organic crystals with hydrogen in our tests, none with a Hubbard U, it put 14 formation energies 0.1 eV per atom below their measured enthalpies, and made volumes 5% too small, on average. Its competing phases and elements may have used any of our builds. Put on one zero, their energies agreed within 0.13 meV per atom in nine of ten, but about one magnetic run in fifty ended in another state."}, "notes": ["The hull is built from a list of measured and predicted phases of these elements, in the same method. Most of those were relaxed by a learned potential and then loosely by DFT, which in a few left the potential's cell as it was.", "The formation energy leaves out zero-point energy, which matters with so much hydrogen.", "The cohesive energy is relative to free atoms, and not to free molecules.", "An organic compound can lie far above the hull and still keep, since its bonds change only over high barriers.", "The groups are judged by their atoms' distances, and leave out bonds to metals.", "A label such as C1 counts that element's sites, in the structure's order.", "The formation energy is relative to graphite, H₂ molecules, orthorhombic S₈ and solid Br₂.", "Our list of phases has no other structure of this formula, so none was compared.", "In a crystal of molecules, the gap in r²SCAN+rVV10 was typically 35 to 45% narrower than by G₀W₀ in our tests."], "caution": "Some of these results are doubtful; see the notes after them.", "values": {"formation_energy_eV_per_atom": 0.066, "energy_above_hull_meV_per_atom": 190, "cohesive_energy_eV_per_atom": 4.86, "band_gap_eV": 2.13, "gap_is_direct": false, "least_direct_gap_eV": 2.31, "density_g_per_cm3": 1.91, "volume_Å3_per_atom": 12.99, "magnetic_order": "none", "covalent_groups_of_non_metals_per_formula_unit": {"C17H12Br2S5": 1}, "dimensions_of_bonding": 0, "is_polar": false, "nearest_neighbours_Å": {"C–H": 1.08, "C–C": 1.37, "C–S": 1.65, "C–Br": 1.9}, "neighbours": {"C1 and C2": "2 H at 1.09 Å (109° apart), 1 C at 1.49 to 1.50 Å and 1 S at 1.83 to 1.85 Å (C–C–S 109 to 112°)", "C3 and C4": "1 C at 1.37 Å and 2 S at 1.73 to 1.74 Å", "C5 and C9": "3 C at 1.39 to 1.50 Å", "C6, C7, C10, C11, C12, C13, C14 and C17": "1 H at 1.08 to 1.09 Å and 2 C at 1.39 to 1.40 Å (C–C–C 119 to 121°)", "C8 and C16": "2 C at 1.39 Å (122° apart) and 1 Br at 1.90 Å", "C15": "3 S (1 at 1.65, 1 at 1.72 and 1 at 1.74 Å)", "H1, H2, H3, H4, H5, H6, H7, H8, H9, H10, H11 and H12": "1 C at 1.08 to 1.09 Å", "S1, S2, S3 and S4": "2 C at 1.72 to 1.85 Å (98 to 101° apart)", "S5": "1 C at 1.65 Å", "Br1 and Br2": "1 C at 1.90 Å"}, "lowest_mixture_of_other_formulas": [{"formula": "C", "share_of_atoms": 0.431}, {"formula": "H3SBr", "space_group": "R3m", "share_of_atoms": 0.278, "formation_energy_eV_per_atom": -0.253, "structure_is_from": "OQMD"}, {"formula": "CH4", "space_group": "I-43m", "share_of_atoms": 0.208, "formation_energy_eV_per_atom": -0.258, "structure_is_from": "the Materials Project"}, {"formula": "S", "share_of_atoms": 0.083}], "energy_above_that_mixture_meV_per_atom": 190}, "structure": {"cell": {"a": 5.416, "b": 11.015, "c": 16.559, "alpha": 102.45, "beta": 95.01, "gamma": 101.87}, "sites": [["C", "2i", 0.0661, 0.0779, 0.1539], ["C", "2i", -0.0256, 0.3884, 0.738], ["C", "2i", 0.0642, 0.7052, 0.8758], ["C", "2i", 0.0545, 0.5825, 0.8815], ["C", "2i", 0.0122, 0.4795, 0.6831], ["C", "2i", 0.1579, 0.4246, 0.4212], ["C", "2i", 0.1888, 0.5147, 0.3739], ["C", "2i", 0.0766, 0.661, 0.5894], ["C", "2i", 0.2126, 0.023, 0.2122], ["C", "2i", 0.1794, 0.0437, 0.2964], ["C", "2i", 0.2462, 0.5653, 0.6913], ["C", "2i", 0.2803, 0.6573, 0.6448], ["C", "2i", 0.3151, 0.9939, 0.3512], ["C", "2i", 0.3811, 0.9491, 0.1832], ["C", "2i", 0.4693, 0.7185, 0.9804], ["C", "2i", 0.4838, 0.9218, 0.3205], ["C", "2i", 0.5174, 0.8977, 0.237], ["H", "2i", 0.0462, 0.0996, 0.3198], ["H", "2i", 0.1561, 0.7025, 0.2932], ["H", "2i", -0.1047, 0.9511, 0.9102], ["H", "2i", 0.1382, 0.9529, 0.8444], ["H", "2i", 0.1534, 0.3697, 0.7621], ["H", "2i", 0.3129, 0.42, 0.4657], ["H", "2i", 0.2898, 1.0115, 0.4165], ["H", "2i", 0.3717, 0.5814, 0.3809], ["H", "2i", 0.406, 0.9298, 0.1177], ["H", "2i", 0.4039, 0.561, 0.7349], ["H", "2i", 0.3532, 0.1601, 0.7866], ["H", "2i", 0.4619, 0.7246, 0.6519], ["S", "2i", 0.1809, 0.5513, 0.1711], ["S", "2i", 0.1561, 0.2521, 0.1887], ["S", "2i", 0.3204, 0.8197, 0.9371], ["S", "2i", 0.3019, 0.562, 0.9483], ["S", "2i", 0.2592, 0.2273, 0.9556], ["Br", "2i", 0.1198, 0.7859, 0.5253], ["Br", "2i", 0.3291, 0.1483, 0.6061]], "relaxed_in": "r²SCAN+rVV10", "before_relaxation": {"source": "a measured one from the Crystallography Open Database", "space_group": "P-1", "cell": {"a": 5.487, "b": 10.51, "c": 17.796, "alpha": 100.61, "beta": 96.03, "gamma": 97.23}, "sites": [["C", "2i", 0.009, 0.0772, 0.1896], ["C", "2i", 0.02, 0.4147, 0.7711], ["C", "2i", 0.039, 0.7387, 0.8995], ["C", "2i", 0.047, 0.6099, 0.8981], ["C", "2i", 0.059, 0.4976, 0.7132], ["C", "2i", 0.09, 0.4258, 0.4009], ["C", "2i", 0.124, 0.5048, 0.3468], ["C", "2i", 0.129, 0.6558, 0.6067], ["C", "2i", 0.17, 0.0139, 0.2401], ["C", "2i", 0.17, 0.0312, 0.3183], ["C", "2i", 0.275, 0.587, 0.719], ["C", "2i", 0.309, 0.6638, 0.6662], ["C", "2i", 0.316, 0.9728, 0.3622], ["C", "2i", 0.333, 0.9354, 0.2076], ["C", "2i", 0.429, 0.7345, 0.9981], ["C", "2i", 0.473, 0.8976, 0.3292], ["C", "2i", 0.484, 0.8786, 0.2531], ["H", "2i", 0.0488, 0.0885, 0.3285], ["H", "2i", 0.0615, 0.6705, 0.2552], ["H", "2i", 0.0762, 0.988, 0.8533], ["H", "2i", 0.1108, 0.8845, 0.7812], ["H", "2i", 0.1793, 0.4075, 0.7964], ["H", "2i", 0.2389, 0.4461, 0.4368], ["H", "2i", 0.2766, 0.9984, 0.4136], ["H", "2i", 0.2868, 0.5535, 0.3631], ["H", "2i", 0.3072, 0.9365, 0.1536], ["H", "2i", 0.3715, 0.5756, 0.7648], ["H", "2i", 0.4225, 0.1695, 0.7817], ["H", "2i", 0.4718, 0.7131, 0.6827], ["S", "2i", 0.1638, 0.5216, 0.156], ["S", "2i", 0.1868, 0.2016, 0.1546], ["S", "2i", 0.2692, 0.8471, 0.9632], ["S", "2i", 0.2843, 0.5761, 0.9601], ["S", "2i", 0.3183, 0.2273, 0.9412], ["Br", "2i", 0.1801, 0.7617, 0.5327], ["Br", "2i", 0.3223, 0.1822, 0.6061]]}}, "measured": ["The calculation began from the structure of COD 2004321 (Yu et al., Acta Crystallographica C, 1995, doi:10.1107/S0108270195007906)."], "notes_on_the_results": {"notes": ["DFT reaches this structure both by itself and after a learned potential has taken the relaxation's first steps. No distortion of lower symmetry was looked for, except any that an order of spins or orbitals brings, so the crystal may be unstable against one.", "The crystal's relaxation moved far from the starting structure.", "Its volume ends 6% smaller and its cell's c ends 7% shorter than in the measured structure from which it began. The calculation leaves out thermal and zero-point expansion.", "The strongest bonds, judged by their lengths, form separate C₁₇H₁₂S₅Br₂ groups, and the shortest contact between those is H–H at 2.40 Å. Between atoms other than H it is S–S at 3.31 Å.", "No moments survive from a start with parallel spins.", "The band gap is indirect, from the zone-boundary point k = (0, 0.5, −0.5) to the zone-boundary point k = (−0.5, 0.5, 0.5). The least direct gap lies at a point near k = (0.25, 0.17, −0.08). Here k is in the reciprocal axes of the conventional cell."]}, "run_times": {"relaxation_and_ground_state": ["The learned potential PET-MAD, first guess at the structure, which DFT may not use (72 atoms): 63 s on 4 vCPUs (AMD EPYC).", "r²SCAN+rVV10 single point, 2 runs (72 atoms, 12 k-points, spin-polarised): 21 to 23 s each on 16 vCPUs (Intel Xeon).", "r²SCAN+rVV10 relaxation, 5 runs (72 atoms): from 9 s (12 k-points, 2 steps) to 1.8 min (12 k-points, 25 steps) on 16 vCPUs, summing to 3.5 min.", "r²SCAN+rVV10 single point with band energies, 2 runs (72 atoms, 12 k-points, bands at 59 k-points): 30 to 34 s each on 16 vCPUs.", "Together these used 88 vCPU-minutes."]}}